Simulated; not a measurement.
{"formula": "Ca2Cu[B(OH)4]2(OH)4", "space_group": "P-1", "property": "orbital make-up of the electronic states", "method": {"name": "r²SCAN+U (U = 3 eV on Cu), with Löwdin's projections of the states", "program": "our DFT code", "known_error": "In our tests on eleven compounds of Cr to Ni, VASP's U, which acts on other orbitals than our DFT code's, gave the d states 1 to 9 points more of the valence edge, in one made the lowest empty state another band's, and moved the d states' centre up by up to 0.4 eV and the anion's p down by up to 0.6 in the five where those were compared, while another choice of orbitals often changes a share by 10 to 60% of itself."}, "notes": ["Our DFT code projects the states on free atoms' orbitals, made orthogonal by Löwdin's method, and our own script averages over energy, so counts and shares are approximate.", "A shell's centre is the mean energy of the middle 80% of its filled states, over all its element's atoms, and its marks are the means around their 10% and 90% points. Its count includes its share of the bonds, so a formally empty shell has one too.", "What a shell has below the lowest energy that is counted, as in the 2s bands of N, O and F, is left out, so its count can be short.", "Energies are from the valence-band top, and states are counted down to −12 eV. A shell may have gaps between its marks, so its centre is a mean and needn't be a level. Weight in a distant band can pull a mark far out, and the centre too.", "The U lowers the filled states of the shell that it acts on and raises the empty ones, so these figures depend on its size.", "The shares of the highest filled and the lowest empty state are means over any states that are degenerate with them. Those within 0.3 eV can differ, since a flatter band nearby can outweigh that state.", "The rest of the states lies in shells that aren't named, such as most elements' outer s, or in no orbital, as between the atoms. Most metals' empty p shells aren't projected on, so their neighbours' counts and shares take in part of that weight.", "The empty d shell of Ca is projected on for the shares, and not for the counts.", "The d shell of Ca is wide enough to take in part of the neighbours' states, so its weight in the filled states can be too high.", "The remaining notes are on the crystal's structure and ground state.", "A real form can lie above another if it is made at high pressure or temperature. DFT can also misrank two forms, as r²SCAN puts rutile above anatase, and hcp Co above bcc.", "In our tests on ten oxides and oxychlorides of divalent Cu, the gap in r²SCAN with a U missed measured ones by 0.4 eV on average, and was from 1.0 too narrow to 0.4 too wide.", "r²SCAN+U can choose the wrong magnetic order, or give one to a crystal that really has none."], "caution": "The crystal's structure or ground state is in some doubt; see the notes after the results.", "structure": {"cell": {"a": 5.665, "b": 5.699, "c": 8.019, "alpha": 83.32, "beta": 70.83, "gamma": 89.15}, "sites": [["Ca", "2i", 0.2235, 0.4957, 0.762], ["Cu", "1a", 0, 0, 0], ["H", "2i", 0.0481, 0.0449, 0.6284], ["H", "2i", 0.2036, 0.2277, 0.1752], ["H", "2i", 0.1926, 0.6354, 0.3796], ["H", "2i", 0.3024, 0.7091, 0.0417], ["H", "2i", 0.4397, 0.0601, 0.898], ["H", "2i", 0.4819, -0.0041, 0.3835], ["B", "2i", 0.2497, 0.2822, 0.4096], ["O", "2i", 0.1032, 0.2114, 0.5971], ["O", "2i", 0.095, 0.243, 0.2977], ["O", "2i", 0.1456, 0.6929, 0.0205], ["O", "2i", 0.316, 0.1737, 0.947], ["O", "2i", 0.3241, 0.5322, 0.396], ["O", "2i", 0.4896, 0.1638, 0.3495]], "relaxed_in": "r²SCAN+U (U = 3 eV on Cu)", "starting_structure": "a measured one from the Crystallography Open Database"}, "values": {"filled_shells": {"Cu 3d": {"electrons_per_atom": 9.2, "centre_eV": -3.28, "lower_mark_eV": -5.3, "upper_mark_eV": -1.5}, "H 1s": {"electrons_per_atom": 0.3, "centre_eV": -6.84, "lower_mark_eV": -9.1, "upper_mark_eV": -4.2}, "B 2p": {"electrons_per_atom": 1.1, "centre_eV": -6.57, "lower_mark_eV": -8.5, "upper_mark_eV": -4.1}, "O 2p": {"electrons_per_atom": 5.1, "centre_eV": -3.78, "lower_mark_eV": -7.8, "upper_mark_eV": -1.5}}, "shares_within_0.3_eV_of_the_valence_band_top_percent": {"O 2p": 72, "Cu 3d": 23, "Ca 3d": 2, "H 1s": 1, "the rest": 3}, "shares_within_0.3_eV_of_the_conduction_band_bottom_percent": {"Cu 3d": 63, "O 2p": 30, "Ca 3d": 1, "H 1s": 1, "the rest": 5}, "shares_of_the_highest_filled_state_percent": {"O 2p": 72, "Cu 3d": 23, "Ca 3d": 1, "H 1s": 1, "the rest": 3}, "shares_of_the_lowest_empty_state_percent": {"Cu 3d": 63, "O 2p": 30, "Ca 3d": 1, "H 1s": 1, "the rest": 5}}, "ground_state": {"method": "r²SCAN+U", "program": "our DFT code", "energy_above_hull_meV_per_atom": 7, "magnetic_order": "antiferromagnetic"}, "notes_on_the_results": {"notes": ["The remaining notes are on the crystal's structure and ground state.", "The crystal lies 7 meV per atom above another structure of this formula, a measured one (COD 1565024) in space group P-1 too but with its atoms arranged differently.", "The electrons with a U may settle in several states, and this is the lowest that a search found in this cell."]}, "run_times": {"this_property": ["Our DFT code, r²SCAN+U single point with density of states, 2 runs (58 atoms, 4×4×4 k-mesh, 448-point k-mesh for the density of states, spin-polarised): 3.1 to 3.6 min each on 16 vCPUs (AMD EPYC).", "Of these, the runs added for the analysis of the shells (methods run: r²SCAN+U) used 58 vCPU-minutes.", "Of these, the runs added for the analysis of the band edges (methods run: r²SCAN+U) used 50 vCPU-minutes.", "A calculation may also rest on runs that weren't added for it."]}}